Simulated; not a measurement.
{"material": "amorphous Y₀.₆Al₀.₄O₁.₅ on 4H-SiC", "family": "amorphous insulators on GaN and silicon carbide", "design": {"channel": "4H-SiC", "host": "Y", "guest": "Al", "share": 0.4, "nitrogen": 0}, "what": "one periodic stack of amorphous Y₀.₆Al₀.₄O₁.₅ and 4H-SiC(0001), with two interfaces", "formula": "Al16Y24C120H24O72Si120", "method": "Quenched from the melt with the learned potential PET-MAD, and partly relaxed in r²SCAN with the channel's inner planes held. The barriers use this stack's line-up, HSE06 edges for the channel, and dielectric-dependent PBE0 edges for the vibrating glass. The channel is two mirrored halves, whose backs are capped with hydrogen and face each other across a gap.", "check_against_measurements": {"summary": "Barriers for holes were compared with 18 photoemission values from three groups, mostly of simple oxides on GaN. A change of insulator within one group's values was 0.63 eV off, against 1.03 eV for predicting no change, but among the metal oxides alone it was hardly better than predicting no change. Barriers for electrons failed the same check (1.6 eV off, no better than no change), and oxynitrides, the interface's own dipole and the other properties are unchecked.", "properties": {"barrier for holes": {"bar": "missed, with an error in a change of 0.63 eV, where 0.5 was allowed and predicting no change gives 1.03", "least_change_taken_as_resolved": "0.65 eV"}}, "failed": {"barrier for electrons": "an error in a change of 1.63 eV, against a bar of 0.50 and 1.60 for predicting no change"}}, "known_limit": "Against 12 measured cases on GaN and SiC, ten of this method's conduction edges were within about 0.8 eV, as often high as low. MgO's was about 3 eV too low, and that of an oxide of Al and Ti 1.5 eV too high. So a change in the barrier for electrons between insulators was no better than predicting none.", "caveats": ["By our own rule, a cell is partly crystallised if its cations' strongest Bragg peak is over half a perfect crystal's. Glassy ones have 0.15 to 0.4 of it, and some lie between.", "The hybrid's gaps of these glasses can miss those of real films by about 2 eV either way. Silica's is 9.9 eV against a measured 8.9 (Afanas'ev and Stesmans, 2000), and MgO's barriers on GaN are 2.3 eV for holes and 0.1 for electrons, against a measured 1.2 and 2.8 (Supardan and colleagues, 2019)."], "quench_ps": 13.8, "partly_crystallised": false, "strongest_bragg_peak_of_the_cations": 0.202, "barriers_ev": {"electrons": 0.697, "holes": 2.37}, "r2scan_gap_at_one_k_point_ev": 2.832, "largest_force_left_ev_angstrom": 0.169, "structure_from_learned_potential": {"lattice_angstrom": [[9.228, 5.328, 0.0], [-9.228, 5.328, 0.0], [0.0, 0.0, 45.395]], "sites_fractional": [["Si", 0.9996, 0.5026, 0.6035], ["Si", 0.1652, 0.8356, 0.6018], ["Si", 0.0086, 0.0063, 0.603], ["Si", 0.1686, 0.3338, 0.6028], ["Si", 0.3332, 0.6722, 0.6046], ["Si", 0.3368, 0.169, 0.6011], ["Si", 0.5005, 0.5057, 0.6062], ["Si", 0.6671, 0.8365, 0.6049], ["Si", 0.497, 0.0045, 0.6038], ["Si", 0.6696, 0.3381, 0.6063], ["Si", 0.8344, 0.67, 0.6067], ["Si", 0.8373, 0.172, 0.6025], ["C", 0.1667, 0.6689, 0.5898], ["C", 0.3331, 0.0013, 0.5883], ["C", 0.1706, 0.1703, 0.5883], ["C", 0.3343, 0.5045, 0.5908], ["C", 0.5011, 0.838, 0.5909], ["C", 0.5036, 0.3392, 0.5912], ["C", 0.668, 0.6701, 0.5915], ["C", 0.8365, 0.0022, 0.5907], ["C", 0.6668, 0.1697, 0.5908], ["C", 0.8334, 0.5037, 0.5908], ["C", 0.9983, 0.8349, 0.5901], ["C", 0.0033, 0.3376, 0.5894], ["Si", 0.1666, 0.6666, 0.5482], ["Si", 0.3335, 1.0, 0.5474], ["Si", 0.1671, 0.1672, 0.5474], ["Si", 0.3338, 0.501, 0.5487], ["Si", 0.5002, 0.834, 0.5487], ["Si", 0.5014, 0.3353, 0.5488], ["Si", 0.6669, 0.667, 0.5492], ["Si", 0.8336, 0.9998, 0.5485], ["Si", 0.6664, 0.1674, 0.5487], ["Si", 0.8328, 0.5007, 0.5489], ["Si", 0.9988, 0.8329, 0.5483], ["Si", 0.0007, 0.3343, 0.548], ["C", 0.1667, 0.5, 0.5345], ["C", 0.3333, 0.8333, 0.5345], ["C", 0.1667, 1.0, 0.5345], ["C", 0.3333, 0.3333, 0.5345], ["C", 0.5, 0.6667, 0.5345], ["C", 0.5, 0.1667, 0.5345], ["C", 0.6667, 0.5, 0.5345], ["C", 0.8333, 0.8333, 0.5345], ["C", 0.6667, 1.0, 0.5345], ["C", 0.8333, 0.3333, 0.5345], ["C", 0.0, 0.6667, 0.5345], ["C", 0.0, 0.1667, 0.5345], ["Si", 0.1667, 0.5, 0.4928], ["Si", 0.3333, 0.8333, 0.4928], ["Si", 0.1667, 1.0, 0.4928], ["Si", 0.3333, 0.3333, 0.4928], ["Si", 0.5, 0.6667, 0.4928], ["Si", 0.5, 0.1667, 0.4928], ["Si", 0.6667, 0.5, 0.4928], ["Si", 0.8333, 0.8333, 0.4928], ["Si", 0.6667, 1.0, 0.4928], ["Si", 0.8333, 0.3333, 0.4928], ["Si", 0.0, 0.6667, 0.4928], ["Si", 0.0, 0.1667, 0.4928], ["C", 0.1667, 0.6667, 0.4789], ["C", 0.3333, 0.0, 0.4789], ["C", 0.1667, 0.1667, 0.4789], ["C", 0.3333, 0.5, 0.4789], ["C", 0.5, 0.8333, 0.4789], ["C", 0.5, 0.3333, 0.4789], ["C", 0.6667, 0.6667, 0.4789], ["C", 0.8333, 0.0, 0.4789], ["C", 0.6667, 0.1667, 0.4789], ["C", 0.8333, 0.5, 0.4789], ["C", 0.0, 0.8333, 0.4789], ["C", 0.0, 0.3333, 0.4789], ["Si", 0.1667, 0.6667, 0.4373], ["Si", 0.3333, 0.0, 0.4373], ["Si", 0.1667, 0.1667, 0.4373], ["Si", 0.3333, 0.5, 0.4373], ["Si", 0.5, 0.8333, 0.4373], ["Si", 0.5, 0.3333, 0.4373], ["Si", 0.6667, 0.6667, 0.4373], ["Si", 0.8333, 0.0, 0.4373], ["Si", 0.6667, 0.1667, 0.4373], ["Si", 0.8333, 0.5, 0.4373], ["Si", 0.0, 0.8333, 0.4373], ["Si", 0.0, 0.3333, 0.4373], ["C", 1.0, 0.5, 0.4235], ["C", 0.1667, 0.8333, 0.4235], ["C", 0.0, 0.0, 0.4235], ["C", 0.1667, 0.3333, 0.4235], ["C", 0.3333, 0.6667, 0.4235], ["C", 0.3333, 0.1667, 0.4235], ["C", 0.5, 0.5, 0.4235], ["C", 0.6667, 0.8333, 0.4235], ["C", 0.5, 1.0, 0.4235], ["C", 0.6667, 0.3333, 0.4235], ["C", 0.8333, 0.6667, 0.4235], ["C", 0.8333, 0.1667, 0.4235], ["Si", 1.0, 0.5, 0.3818], ["Si", 0.1667, 0.8333, 0.3818], ["Si", 0.0, 0.0, 0.3818], ["Si", 0.1667, 0.3333, 0.3818], ["Si", 0.3333, 0.6667, 0.3818], ["Si", 0.3333, 0.1667, 0.3818], ["Si", 0.5, 0.5, 0.3818], ["Si", 0.6667, 0.8333, 0.3818], ["Si", 0.5, 1.0, 0.3818], ["Si", 0.6667, 0.3333, 0.3818], ["Si", 0.8333, 0.6667, 0.3818], ["Si", 0.8333, 0.1667, 0.3818], ["C", 0.1667, 0.6667, 0.3679], ["C", 0.3333, 0.0, 0.3679], ["C", 0.1667, 0.1667, 0.3679], ["C", 0.3333, 0.5, 0.3679], ["C", 0.5, 0.8333, 0.3679], ["C", 0.5, 0.3333, 0.3679], ["C", 0.6667, 0.6667, 0.3679], ["C", 0.8333, 0.0, 0.3679], ["C", 0.6667, 0.1667, 0.3679], ["C", 0.8333, 0.5, 0.3679], ["C", 0.0, 0.8333, 0.3679], ["C", 0.0, 0.3333, 0.3679], ["H", 0.1667, 0.6667, 0.3444], ["H", 0.3333, 0.0, 0.3444], ["H", 0.1667, 0.1667, 0.3444], ["H", 0.3333, 0.5, 0.3444], ["H", 0.5, 0.8333, 0.3444], ["H", 0.5, 0.3333, 0.3444], ["H", 0.6667, 0.6667, 0.3444], ["H", 0.8333, 0.0, 0.3444], ["H", 0.6667, 0.1667, 0.3444], ["H", 0.8333, 0.5, 0.3444], ["H", 0.0, 0.8333, 0.3444], ["H", 0.0, 0.3333, 0.3444], ["Si", 0.0001, 0.5017, 0.0009], ["Si", 0.1687, 0.836, 0.0002], ["Si", 0.0046, 0.0037, 0.002], ["Si", 0.1679, 0.333, 0.0004], ["Si", 0.3327, 0.6667, 0.9996], ["Si", 0.3357, 0.1685, 0.9995], ["Si", 0.5032, 0.505, 0.9994], ["Si", 0.6675, 0.835, 0.9982], ["Si", 0.501, 0.9998, 0.0002], ["Si", 0.6666, 0.335, 0.9993], ["Si", 0.8334, 0.6713, 0.9966], ["Si", 0.8345, 0.1703, 0.0013], ["C", 0.1667, 0.6685, 0.0136], ["C", 0.3349, 0.0013, 0.0139], ["C", 0.1705, 0.1693, 0.0147], ["C", 0.3341, 0.501, 0.0135], ["C", 0.5009, 0.833, 0.0133], ["C", 0.5013, 0.3357, 0.013], ["C", 0.6699, 0.6712, 0.0132], ["C", 0.8343, 0.0023, 0.013], ["C", 0.6677, 0.1691, 0.0141], ["C", 0.8329, 0.5037, 0.0123], ["C", 0.0003, 0.8333, 0.0136], ["C", 0.0008, 0.3352, 0.0145], ["Si", 0.1668, 0.6672, 0.0555], ["Si", 0.3335, 0.0002, 0.0554], ["Si", 0.1678, 0.1674, 0.0558], ["Si", 0.3337, 0.5003, 0.0552], ["Si", 0.5003, 0.8328, 0.0551], ["Si", 0.5002, 0.3337, 0.0551], ["Si", 0.6675, 0.6677, 0.0549], ["Si", 0.8329, 1.0, 0.0554], ["Si", 0.6668, 0.1673, 0.0556], ["Si", 0.8328, 0.501, 0.0548], ["Si", 0.9995, 0.8325, 0.0553], ["Si", 0.0, 0.3336, 0.0559], ["C", 0.1667, 0.5, 0.0692], ["C", 0.3333, 0.8333, 0.0692], ["C", 0.1667, 1.0, 0.0692], ["C", 0.3333, 0.3333, 0.0692], ["C", 0.5, 0.6667, 0.0692], ["C", 0.5, 0.1667, 0.0692], ["C", 0.6667, 0.5, 0.0692], ["C", 0.8333, 0.8333, 0.0692], ["C", 0.6667, 1.0, 0.0692], ["C", 0.8333, 0.3333, 0.0692], ["C", 0.0, 0.6667, 0.0692], ["C", 0.0, 0.1667, 0.0692], ["Si", 0.1667, 0.5, 0.1109], ["Si", 0.3333, 0.8333, 0.1109], ["Si", 0.1667, 1.0, 0.1109], ["Si", 0.3333, 0.3333, 0.1109], ["Si", 0.5, 0.6667, 0.1109], ["Si", 0.5, 0.1667, 0.1109], ["Si", 0.6667, 0.5, 0.1109], ["Si", 0.8333, 0.8333, 0.1109], ["Si", 0.6667, 1.0, 0.1109], ["Si", 0.8333, 0.3333, 0.1109], ["Si", 0.0, 0.6667, 0.1109], ["Si", 0.0, 0.1667, 0.1109], ["C", 0.1667, 0.6667, 0.1248], ["C", 0.3333, 0.0, 0.1248], ["C", 0.1667, 0.1667, 0.1248], ["C", 0.3333, 0.5, 0.1248], ["C", 0.5, 0.8333, 0.1248], ["C", 0.5, 0.3333, 0.1248], ["C", 0.6667, 0.6667, 0.1248], ["C", 0.8333, 0.0, 0.1248], ["C", 0.6667, 0.1667, 0.1248], ["C", 0.8333, 0.5, 0.1248], ["C", 0.0, 0.8333, 0.1248], ["C", 0.0, 0.3333, 0.1248], ["Si", 0.1667, 0.6667, 0.1664], ["Si", 0.3333, 0.0, 0.1664], ["Si", 0.1667, 0.1667, 0.1664], ["Si", 0.3333, 0.5, 0.1664], ["Si", 0.5, 0.8333, 0.1664], ["Si", 0.5, 0.3333, 0.1664], ["Si", 0.6667, 0.6667, 0.1664], ["Si", 0.8333, 0.0, 0.1664], ["Si", 0.6667, 0.1667, 0.1664], ["Si", 0.8333, 0.5, 0.1664], ["Si", 0.0, 0.8333, 0.1664], ["Si", 0.0, 0.3333, 0.1664], ["C", 1.0, 0.5, 0.1801], ["C", 0.1667, 0.8333, 0.1801], ["C", 0.0, 0.0, 0.1801], ["C", 0.1667, 0.3333, 0.1801], ["C", 0.3333, 0.6667, 0.1801], ["C", 0.3333, 0.1667, 0.1801], ["C", 0.5, 0.5, 0.1801], ["C", 0.6667, 0.8333, 0.1801], ["C", 0.5, 1.0, 0.1801], ["C", 0.6667, 0.3333, 0.1801], ["C", 0.8333, 0.6667, 0.1801], ["C", 0.8333, 0.1667, 0.1801], ["Si", 1.0, 0.5, 0.2219], ["Si", 0.1667, 0.8333, 0.2219], ["Si", 0.0, 0.0, 0.2219], ["Si", 0.1667, 0.3333, 0.2219], ["Si", 0.3333, 0.6667, 0.2219], ["Si", 0.3333, 0.1667, 0.2219], ["Si", 0.5, 0.5, 0.2219], ["Si", 0.6667, 0.8333, 0.2219], ["Si", 0.5, 1.0, 0.2219], ["Si", 0.6667, 0.3333, 0.2219], ["Si", 0.8333, 0.6667, 0.2219], ["Si", 0.8333, 0.1667, 0.2219], ["C", 0.1667, 0.6667, 0.2358], ["C", 0.3333, 0.0, 0.2358], ["C", 0.1667, 0.1667, 0.2358], ["C", 0.3333, 0.5, 0.2358], ["C", 0.5, 0.8333, 0.2358], ["C", 0.5, 0.3333, 0.2358], ["C", 0.6667, 0.6667, 0.2358], ["C", 0.8333, 0.0, 0.2358], ["C", 0.6667, 0.1667, 0.2358], ["C", 0.8333, 0.5, 0.2358], ["C", 0.0, 0.8333, 0.2358], ["C", 0.0, 0.3333, 0.2358], ["H", 0.1667, 0.6667, 0.2593], ["H", 0.3333, 0.0, 0.2593], ["H", 0.1667, 0.1667, 0.2593], ["H", 0.3333, 0.5, 0.2593], ["H", 0.5, 0.8333, 0.2593], ["H", 0.5, 0.3333, 0.2593], ["H", 0.6667, 0.6667, 0.2593], ["H", 0.8333, 0.0, 0.2593], ["H", 0.6667, 0.1667, 0.2593], ["H", 0.8333, 0.5, 0.2593], ["H", 0.0, 0.8333, 0.2593], ["H", 0.0, 0.3333, 0.2593], ["O", 0.5545, 0.6538, 0.7906], ["Y", 0.481, 0.6626, 0.9317], ["Y", 0.1328, 0.9592, 0.8668], ["O", 0.1963, 0.0552, 0.8127], ["Y", 0.1553, 0.6647, 0.9312], ["O", 0.6175, 0.7473, 0.8444], ["O", 0.5127, 0.5167, 0.964], ["Al", 0.8017, 0.1281, 0.7879], ["O", 0.6669, 0.8449, 0.6415], ["O", 0.1389, 0.8021, 0.826], ["O", 0.2836, 0.3348, 0.8026], ["O", 0.8513, 0.6226, 0.793], ["Al", 0.3243, 0.2328, 0.828], ["Y", 0.335, 0.9723, 0.7325], ["Y", 0.896, 0.3969, 0.8785], ["O", 0.1934, 0.0639, 0.7419], ["O", 0.729, 0.0963, 0.6879], ["Y", 0.2542, 0.7278, 0.8606], ["O", 0.4968, 0.2515, 0.8273], ["O", 0.175, 0.3167, 0.639], ["O", 0.8321, 0.0252, 0.8159], ["O", 0.0205, 0.0056, 0.966], ["Y", 0.7755, 0.5007, 0.7509], ["Y", 0.2401, 0.3866, 0.8855], ["O", 0.3373, 0.9601, 0.8698], ["O", 0.8821, 0.754, 0.8465], ["O", 0.7441, 0.1751, 0.8555], ["Al", 0.957, 0.6548, 0.8252], ["O", 0.6792, 0.3382, 0.6423], ["O", 0.6343, 0.5858, 0.733], ["O", 0.805, 0.3103, 0.726], ["Al", 0.0069, 0.3369, 0.9493], ["O", 0.2144, 0.3149, 0.7421], ["O", 0.2221, 0.0486, 0.6863], ["O", 0.9236, 0.6609, 0.7096], ["Y", 0.8333, 0.3229, 0.67], ["O", 0.0665, 0.6662, 0.8891], ["O", 0.8604, 0.9685, 0.8775], ["O", 0.4878, 0.6771, 0.6931], ["O", 0.0953, 0.5288, 0.7743], ["Al", 0.7051, 0.114, 0.726], ["O", 0.2943, 0.8557, 0.6872], ["O", 0.6997, 0.4051, 0.8874], ["O", 0.7739, 0.8431, 0.7002], ["O", 0.0044, 0.4915, 0.9644], ["O", 0.4356, 0.4618, 0.9091], ["Al", 0.6583, 0.1609, 0.9479], ["Al", 0.8589, 0.1021, 0.8528], ["O", 0.3256, 0.6661, 0.9638], ["Al", 0.5544, 0.2199, 0.7928], ["O", 0.6644, 0.3228, 0.9627], ["Al", 0.2069, 0.1906, 0.7141], ["Y", 0.7817, 0.788, 0.8037], ["O", 0.4165, 0.0469, 0.7818], ["O", 0.1652, 0.8432, 0.6379], ["O", 0.4981, 0.5168, 0.6422], ["Y", 0.4311, 0.4567, 0.7625], ["Y", 0.8614, 0.8851, 0.9313], ["O", 0.3236, 0.1543, 0.9636], ["Al", 0.2027, 0.1788, 0.6585], ["Al", 0.2643, 0.6865, 0.7737], ["O", 0.0931, 0.9619, 0.9142], ["Y", 0.0725, 0.6728, 0.6736], ["O", 0.8356, 0.1878, 0.9634], ["Al", 0.2474, 0.928, 0.7983], ["Al", 0.7542, 0.7787, 0.8691], ["O", 0.3461, 0.7268, 0.8094], ["Y", 0.0528, 0.3885, 0.7381], ["Y", 0.8613, 0.0169, 0.6668], ["O", 0.1466, 0.3212, 0.9647], ["O", 0.8316, 0.6786, 0.9602], ["Y", 0.2937, 0.5026, 0.6714], ["O", 0.0249, 0.2728, 0.8548], ["O", 0.7048, 0.7055, 0.905], ["O", 0.8381, 0.6743, 0.643], ["O", 0.0278, 0.1153, 0.7005], ["O", 0.3232, 0.6687, 0.9025], ["O", 0.0366, 0.03, 0.6392], ["Y", 0.5534, 0.1689, 0.8721], ["O", 0.9873, 0.2502, 0.7808], ["O", 0.3089, 0.3154, 0.6866], ["Y", 0.9707, 0.8828, 0.7221], ["O", 0.6651, 0.1589, 0.9113], ["O", 0.3107, 0.535, 0.8464], ["O", 0.1713, 0.8461, 0.9633], ["O", 0.2602, 0.2051, 0.8643], ["Y", 0.506, 0.8726, 0.6736], ["Y", 0.5954, 0.7832, 0.7375], ["O", 0.089, 0.4839, 0.6932], ["O", 0.5555, 0.3429, 0.7662], ["O", 0.6748, 0.8402, 0.9617], ["O", 0.469, 0.004, 0.6402], ["O", 0.2065, 0.8137, 0.7654], ["O", 0.7217, 0.2334, 0.7905], ["O", 0.746, 0.0284, 0.7546], ["O", 0.9932, 0.5187, 0.837], ["O", 0.3316, 0.681, 0.6409], ["O", 0.5261, 0.9614, 0.7229], ["Al", 0.4592, 0.6591, 0.8232], ["O", 0.5173, 0.0102, 0.9648], ["Y", 0.0964, 0.1252, 0.7784], ["Y", 0.6392, 0.4788, 0.9262], ["Y", 0.108, 0.4175, 0.816], ["O", 0.8525, 0.1826, 0.6382], ["O", 0.9151, 0.9022, 0.7659], ["O", 0.3285, 0.1509, 0.6374], ["Y", 0.6656, 0.6303, 0.6776], ["Al", 0.3037, 0.9884, 0.6585], ["Al", 0.174, 0.0054, 0.9486], ["O", 0.9967, 0.5014, 0.6396], ["O", 0.3654, 0.6438, 0.7496], ["O", 0.0486, 0.3933, 0.9131]]}, "structure_after_r2scan": {"lattice_angstrom": [[9.228, 5.328, 0.0], [-9.228, 5.328, 0.0], [0.0, 0.0, 45.395]], "sites_fractional": [["Si", 0.9976, 0.4976, 0.6034], ["Si", 0.1633, 0.8324, 0.6013], ["Si", 0.0059, 0.0046, 0.6026], ["Si", 0.1679, 0.3316, 0.6018], ["Si", 0.3312, 0.6679, 0.6045], ["Si", 0.3365, 0.1659, 0.6008], ["Si", 0.4983, 0.5005, 0.6053], ["Si", 0.6664, 0.8328, 0.6052], ["Si", 0.4947, 0.0008, 0.6044], ["Si", 0.6695, 0.3353, 0.6067], ["Si", 0.8353, 0.6686, 0.6046], ["Si", 0.8362, 0.1668, 0.6039], ["C", 0.1649, 0.6653, 0.5898], ["C", 0.3322, 0.9983, 0.5883], ["C", 0.1703, 0.1678, 0.588], ["C", 0.3335, 0.5021, 0.5902], ["C", 0.5, 0.8351, 0.5913], ["C", 0.5032, 0.3357, 0.5909], ["C", 0.6664, 0.6667, 0.5911], ["C", 0.8341, 0.9991, 0.5906], ["C", 0.6662, 0.1665, 0.5917], ["C", 0.8327, 0.5005, 0.5904], ["C", 0.9986, 0.8346, 0.5893], ["C", 0.0008, 0.3329, 0.5895], ["Si", 0.1662, 0.6659, 0.5482], ["Si", 0.3334, 0.9995, 0.5474], ["Si", 0.1672, 0.1667, 0.5473], ["Si", 0.3337, 0.5007, 0.5485], ["Si", 0.5001, 0.8337, 0.5489], ["Si", 0.5015, 0.3345, 0.5488], ["Si", 0.6665, 0.6666, 0.549], ["Si", 0.8331, 0.9993, 0.5486], ["Si", 0.6664, 0.1667, 0.5491], ["Si", 0.8326, 0.4998, 0.5487], ["Si", 0.9991, 0.8333, 0.548], ["Si", 0.0, 0.3333, 0.5481], ["C", 0.1667, 0.5, 0.5345], ["C", 0.3333, 0.8333, 0.5345], ["C", 0.1667, 1.0, 0.5345], ["C", 0.3333, 0.3333, 0.5345], ["C", 0.5, 0.6667, 0.5345], ["C", 0.5, 0.1667, 0.5345], ["C", 0.6667, 0.5, 0.5345], ["C", 0.8333, 0.8333, 0.5345], ["C", 0.6667, 1.0, 0.5345], ["C", 0.8333, 0.3333, 0.5345], ["C", 0.0, 0.6667, 0.5345], ["C", 0.0, 0.1667, 0.5345], ["Si", 0.1667, 0.5, 0.4928], ["Si", 0.3333, 0.8333, 0.4928], ["Si", 0.1667, 1.0, 0.4928], ["Si", 0.3333, 0.3333, 0.4928], ["Si", 0.5, 0.6667, 0.4928], ["Si", 0.5, 0.1667, 0.4928], ["Si", 0.6667, 0.5, 0.4928], ["Si", 0.8333, 0.8333, 0.4928], ["Si", 0.6667, 1.0, 0.4928], ["Si", 0.8333, 0.3333, 0.4928], ["Si", 0.0, 0.6667, 0.4928], ["Si", 0.0, 0.1667, 0.4928], ["C", 0.1667, 0.6667, 0.4789], ["C", 0.3333, 0.0, 0.4789], ["C", 0.1667, 0.1667, 0.4789], ["C", 0.3333, 0.5, 0.4789], ["C", 0.5, 0.8333, 0.4789], ["C", 0.5, 0.3333, 0.4789], ["C", 0.6667, 0.6667, 0.4789], ["C", 0.8333, 0.0, 0.4789], ["C", 0.6667, 0.1667, 0.4789], ["C", 0.8333, 0.5, 0.4789], ["C", 0.0, 0.8333, 0.4789], ["C", 0.0, 0.3333, 0.4789], ["Si", 0.1667, 0.6667, 0.4373], ["Si", 0.3333, 0.0, 0.4373], ["Si", 0.1667, 0.1667, 0.4373], ["Si", 0.3333, 0.5, 0.4373], ["Si", 0.5, 0.8333, 0.4373], ["Si", 0.5, 0.3333, 0.4373], ["Si", 0.6667, 0.6667, 0.4373], ["Si", 0.8333, 0.0, 0.4373], ["Si", 0.6667, 0.1667, 0.4373], ["Si", 0.8333, 0.5, 0.4373], ["Si", 0.0, 0.8333, 0.4373], ["Si", 0.0, 0.3333, 0.4373], ["C", 1.0, 0.5, 0.4235], ["C", 0.1667, 0.8333, 0.4235], ["C", 0.0, 0.0, 0.4235], ["C", 0.1667, 0.3333, 0.4235], ["C", 0.3333, 0.6667, 0.4235], ["C", 0.3333, 0.1667, 0.4235], ["C", 0.5, 0.5, 0.4235], ["C", 0.6667, 0.8333, 0.4235], ["C", 0.5, 1.0, 0.4235], ["C", 0.6667, 0.3333, 0.4235], ["C", 0.8333, 0.6667, 0.4235], ["C", 0.8333, 0.1667, 0.4235], ["Si", 1.0, 0.5, 0.3818], ["Si", 0.1667, 0.8333, 0.3818], ["Si", 0.0, 0.0, 0.3818], ["Si", 0.1667, 0.3333, 0.3818], ["Si", 0.3333, 0.6667, 0.3818], ["Si", 0.3333, 0.1667, 0.3818], ["Si", 0.5, 0.5, 0.3818], ["Si", 0.6667, 0.8333, 0.3818], ["Si", 0.5, 1.0, 0.3818], ["Si", 0.6667, 0.3333, 0.3818], ["Si", 0.8333, 0.6667, 0.3818], ["Si", 0.8333, 0.1667, 0.3818], ["C", 0.1667, 0.6667, 0.3679], ["C", 0.3333, 0.0, 0.3679], ["C", 0.1667, 0.1667, 0.3679], ["C", 0.3333, 0.5, 0.3679], ["C", 0.5, 0.8333, 0.3679], ["C", 0.5, 0.3333, 0.3679], ["C", 0.6667, 0.6667, 0.3679], ["C", 0.8333, 0.0, 0.3679], ["C", 0.6667, 0.1667, 0.3679], ["C", 0.8333, 0.5, 0.3679], ["C", 0.0, 0.8333, 0.3679], ["C", 0.0, 0.3333, 0.3679], ["H", 0.1667, 0.6667, 0.3444], ["H", 0.3333, 0.0, 0.3444], ["H", 0.1667, 0.1667, 0.3444], ["H", 0.3333, 0.5, 0.3444], ["H", 0.5, 0.8333, 0.3444], ["H", 0.5, 0.3333, 0.3444], ["H", 0.6667, 0.6667, 0.3444], ["H", 0.8333, 0.0, 0.3444], ["H", 0.6667, 0.1667, 0.3444], ["H", 0.8333, 0.5, 0.3444], ["H", 0.0, 0.8333, 0.3444], ["H", 0.0, 0.3333, 0.3444], ["Si", 0.9985, 0.4982, 0.0004], ["Si", 0.1667, 0.8359, 0.0009], ["Si", 1.0, 0.0006, 0.002], ["Si", 0.1671, 0.3313, 0.0005], ["Si", 0.331, 0.6649, 1.0], ["Si", 0.333, 0.1661, 0.9994], ["Si", 0.5017, 0.5006, 0.9995], ["Si", 0.6637, 0.8298, 0.9981], ["Si", 0.4979, 0.9963, 0.0006], ["Si", 0.6642, 0.3306, 0.9993], ["Si", 0.8334, 0.668, 0.9979], ["Si", 0.8321, 0.1664, 0.0019], ["C", 0.1643, 0.6666, 0.0133], ["C", 0.3337, 0.0002, 0.0141], ["C", 0.1677, 0.1666, 0.0145], ["C", 0.3333, 0.499, 0.0135], ["C", 0.499, 0.8306, 0.0135], ["C", 0.4996, 0.3322, 0.013], ["C", 0.6679, 0.6673, 0.0133], ["C", 0.8307, 0.9984, 0.0132], ["C", 0.6656, 0.1658, 0.0143], ["C", 0.8316, 0.4992, 0.0123], ["C", 0.9989, 0.8325, 0.0142], ["C", 0.9997, 0.3328, 0.0144], ["Si", 0.1661, 0.6667, 0.0554], ["Si", 0.3333, 0.0001, 0.0555], ["Si", 0.1674, 0.1669, 0.0557], ["Si", 0.3336, 0.4999, 0.0552], ["Si", 0.5, 0.8323, 0.0552], ["Si", 0.4998, 0.3329, 0.055], ["Si", 0.667, 0.6671, 0.0549], ["Si", 0.8322, 0.9991, 0.0554], ["Si", 0.6663, 0.1667, 0.0557], ["Si", 0.8326, 0.5, 0.0548], ["Si", 0.9994, 0.8326, 0.0555], ["Si", 0.9999, 0.3333, 0.0558], ["C", 0.1667, 0.5, 0.0692], ["C", 0.3333, 0.8333, 0.0692], ["C", 0.1667, 1.0, 0.0692], ["C", 0.3333, 0.3333, 0.0692], ["C", 0.5, 0.6667, 0.0692], ["C", 0.5, 0.1667, 0.0692], ["C", 0.6667, 0.5, 0.0692], ["C", 0.8333, 0.8333, 0.0692], ["C", 0.6667, 1.0, 0.0692], ["C", 0.8333, 0.3333, 0.0692], ["C", 0.0, 0.6667, 0.0692], ["C", 0.0, 0.1667, 0.0692], ["Si", 0.1667, 0.5, 0.1109], ["Si", 0.3333, 0.8333, 0.1109], ["Si", 0.1667, 1.0, 0.1109], ["Si", 0.3333, 0.3333, 0.1109], ["Si", 0.5, 0.6667, 0.1109], ["Si", 0.5, 0.1667, 0.1109], ["Si", 0.6667, 0.5, 0.1109], ["Si", 0.8333, 0.8333, 0.1109], ["Si", 0.6667, 1.0, 0.1109], ["Si", 0.8333, 0.3333, 0.1109], ["Si", 0.0, 0.6667, 0.1109], ["Si", 0.0, 0.1667, 0.1109], ["C", 0.1667, 0.6667, 0.1248], ["C", 0.3333, 0.0, 0.1248], ["C", 0.1667, 0.1667, 0.1248], ["C", 0.3333, 0.5, 0.1248], ["C", 0.5, 0.8333, 0.1248], ["C", 0.5, 0.3333, 0.1248], ["C", 0.6667, 0.6667, 0.1248], ["C", 0.8333, 0.0, 0.1248], ["C", 0.6667, 0.1667, 0.1248], ["C", 0.8333, 0.5, 0.1248], ["C", 0.0, 0.8333, 0.1248], ["C", 0.0, 0.3333, 0.1248], ["Si", 0.1667, 0.6667, 0.1664], ["Si", 0.3333, 0.0, 0.1664], ["Si", 0.1667, 0.1667, 0.1664], ["Si", 0.3333, 0.5, 0.1664], ["Si", 0.5, 0.8333, 0.1664], ["Si", 0.5, 0.3333, 0.1664], ["Si", 0.6667, 0.6667, 0.1664], ["Si", 0.8333, 0.0, 0.1664], ["Si", 0.6667, 0.1667, 0.1664], ["Si", 0.8333, 0.5, 0.1664], ["Si", 0.0, 0.8333, 0.1664], ["Si", 0.0, 0.3333, 0.1664], ["C", 1.0, 0.5, 0.1801], ["C", 0.1667, 0.8333, 0.1801], ["C", 0.0, 0.0, 0.1801], ["C", 0.1667, 0.3333, 0.1801], ["C", 0.3333, 0.6667, 0.1801], ["C", 0.3333, 0.1667, 0.1801], ["C", 0.5, 0.5, 0.1801], ["C", 0.6667, 0.8333, 0.1801], ["C", 0.5, 1.0, 0.1801], ["C", 0.6667, 0.3333, 0.1801], ["C", 0.8333, 0.6667, 0.1801], ["C", 0.8333, 0.1667, 0.1801], ["Si", 1.0, 0.5, 0.2219], ["Si", 0.1667, 0.8333, 0.2219], ["Si", 0.0, 0.0, 0.2219], ["Si", 0.1667, 0.3333, 0.2219], ["Si", 0.3333, 0.6667, 0.2219], ["Si", 0.3333, 0.1667, 0.2219], ["Si", 0.5, 0.5, 0.2219], ["Si", 0.6667, 0.8333, 0.2219], ["Si", 0.5, 1.0, 0.2219], ["Si", 0.6667, 0.3333, 0.2219], ["Si", 0.8333, 0.6667, 0.2219], ["Si", 0.8333, 0.1667, 0.2219], ["C", 0.1667, 0.6667, 0.2358], ["C", 0.3333, 0.0, 0.2358], ["C", 0.1667, 0.1667, 0.2358], ["C", 0.3333, 0.5, 0.2358], ["C", 0.5, 0.8333, 0.2358], ["C", 0.5, 0.3333, 0.2358], ["C", 0.6667, 0.6667, 0.2358], ["C", 0.8333, 0.0, 0.2358], ["C", 0.6667, 0.1667, 0.2358], ["C", 0.8333, 0.5, 0.2358], ["C", 0.0, 0.8333, 0.2358], ["C", 0.0, 0.3333, 0.2358], ["H", 0.1667, 0.6667, 0.2593], ["H", 0.3333, 0.0, 0.2593], ["H", 0.1667, 0.1667, 0.2593], ["H", 0.3333, 0.5, 0.2593], ["H", 0.5, 0.8333, 0.2593], ["H", 0.5, 0.3333, 0.2593], ["H", 0.6667, 0.6667, 0.2593], ["H", 0.8333, 0.0, 0.2593], ["H", 0.6667, 0.1667, 0.2593], ["H", 0.8333, 0.5, 0.2593], ["H", 0.0, 0.8333, 0.2593], ["H", 0.0, 0.3333, 0.2593], ["O", 0.4973, 0.5888, 0.794], ["Y", 0.4563, 0.6304, 0.9316], ["Y", 0.1022, 0.8946, 0.869], ["O", 0.1737, 0.9999, 0.8148], ["Y", 0.1507, 0.6746, 0.9336], ["O", 0.5645, 0.6661, 0.848], ["O", 0.5083, 0.5033, 0.964], ["Al", 0.7766, 0.0558, 0.7879], ["O", 0.6668, 0.8348, 0.6419], ["O", 0.0947, 0.7358, 0.8279], ["O", 0.2675, 0.2843, 0.8058], ["O", 0.8047, 0.5373, 0.8009], ["Al", 0.3012, 0.1742, 0.8299], ["Y", 0.3036, 0.917, 0.7353], ["Y", 0.8394, 0.3037, 0.8817], ["O", 0.1345, 0.9804, 0.7373], ["O", 0.7053, 0.0596, 0.6872], ["Y", 0.2137, 0.6651, 0.8628], ["O", 0.4732, 0.1901, 0.8278], ["O", 0.1773, 0.3159, 0.6377], ["O", 0.7686, 0.9436, 0.8173], ["O", 0.0079, 1.0, 0.9658], ["Y", 0.7816, 0.3839, 0.7665], ["Y", 0.1938, 0.3022, 0.8881], ["O", 0.3125, 0.905, 0.8669], ["O", 0.8406, 0.6943, 0.85], ["O", 0.6926, 0.1024, 0.8559], ["Al", 0.9146, 0.5907, 0.8326], ["O", 0.681, 0.3376, 0.6428], ["O", 0.6503, 0.599, 0.7475], ["O", 0.8045, 0.2542, 0.7289], ["Al", 0.0024, 0.3264, 0.9497], ["O", 0.2166, 0.2528, 0.7456], ["O", 0.1944, 0.0372, 0.6824], ["O", 0.8694, 0.5959, 0.7005], ["Y", 0.8275, 0.3069, 0.6715], ["O", 0.0582, 0.683, 0.8917], ["O", 0.81, 0.9048, 0.8794], ["O", 0.4806, 0.6561, 0.6936], ["O", 0.0269, 0.4498, 0.7742], ["Al", 0.6955, 0.0607, 0.7261], ["O", 0.2815, 0.8474, 0.6874], ["O", 0.6576, 0.3527, 0.8862], ["O", 0.7732, 0.8111, 0.7005], ["O", 0.0034, 0.4851, 0.9635], ["O", 0.3918, 0.4161, 0.9109], ["Al", 0.6562, 0.1491, 0.949], ["Al", 0.8066, 0.0269, 0.8529], ["O", 0.3216, 0.6634, 0.9642], ["Al", 0.5195, 0.1417, 0.7945], ["O", 0.6584, 0.3111, 0.9625], ["Al", 0.1679, 0.135, 0.713], ["Y", 0.7322, 0.7079, 0.8048], ["O", 0.3771, 0.9707, 0.7848], ["O", 0.1598, 0.8356, 0.6373], ["O", 0.4928, 0.5043, 0.6413], ["Y", 0.4259, 0.3989, 0.7663], ["Y", 0.8429, 0.8442, 0.9329], ["O", 0.3186, 0.1534, 0.9632], ["Al", 0.2019, 0.1775, 0.6564], ["Al", 0.2007, 0.6066, 0.7747], ["O", 0.0843, 0.9588, 0.9147], ["Y", 0.0571, 0.6588, 0.6718], ["O", 0.8318, 0.1817, 0.9643], ["Al", 0.2, 0.8583, 0.8004], ["Al", 0.7105, 0.7155, 0.8715], ["O", 0.2709, 0.6183, 0.811], ["Y", 0.0583, 0.3358, 0.734], ["Y", 0.8602, 0.9973, 0.6704], ["O", 0.1484, 0.3221, 0.9648], ["O", 0.8407, 0.6768, 0.9619], ["Y", 0.2838, 0.4894, 0.6713], ["O", 0.976, 0.195, 0.8553], ["O", 0.6722, 0.6533, 0.9083], ["O", 0.8446, 0.6765, 0.6407], ["O", 0.996, 0.1265, 0.7078], ["O", 0.3013, 0.6547, 0.9051], ["O", 0.0306, 0.031, 0.6386], ["Y", 0.5093, 0.1122, 0.8729], ["O", 0.9628, 0.1806, 0.7836], ["O", 0.2716, 0.2934, 0.6887], ["Y", 0.8839, 0.7609, 0.7333], ["O", 0.6599, 0.1374, 0.9121], ["O", 0.2606, 0.4613, 0.8521], ["O", 0.1685, 0.8508, 0.9641], ["O", 0.2502, 0.1498, 0.8667], ["Y", 0.4955, 0.855, 0.6728], ["Y", 0.5394, 0.7258, 0.739], ["O", 0.0769, 0.464, 0.6935], ["O", 0.5354, 0.2702, 0.7673], ["O", 0.6654, 0.8261, 0.9616], ["O", 0.4615, 0.9945, 0.6408], ["O", 0.1609, 0.7467, 0.7669], ["O", 0.6963, 0.1679, 0.7903], ["O", 0.7228, 0.9598, 0.7544], ["O", 0.9631, 0.4615, 0.8447], ["O", 0.3269, 0.6712, 0.6409], ["O", 0.5057, 0.9235, 0.7247], ["Al", 0.4043, 0.5747, 0.827], ["O", 0.5098, 0.0036, 0.9651], ["Y", 0.0832, 0.0688, 0.7782], ["Y", 0.5907, 0.4244, 0.9247], ["Y", 0.07, 0.3536, 0.8189], ["O", 0.8504, 0.1701, 0.6398], ["O", 0.9152, 0.8417, 0.7777], ["O", 0.3297, 0.1484, 0.6372], ["Y", 0.6752, 0.6137, 0.6727], ["Al", 0.2932, 0.9798, 0.6585], ["Al", 0.1633, 0.0058, 0.9491], ["O", 0.9915, 0.4892, 0.6395], ["O", 0.3016, 0.5699, 0.7489], ["O", 0.0177, 0.3386, 0.9121]]}, "definitions": "The barrier for holes is the channel's valence edge less the insulator's, and that for electrons is the insulator's conduction edge less the channel's. By our own rule, the glass's valence edge passes over one filled level for every 20 anions, which in oxides usually puts it 0.2 to 0.7 eV under the highest, and with nitrogen can put it further. Its conduction edge passes over up to as many empty levels that are spread over fewer than ten atoms.", "run_times": ["r²SCAN and HSE06 on the channel's crystal (8 atoms): 8 s on 16 vCPUs (Intel Xeon).", "melt, quench and vibrations of the glass with PET-MAD, 6 runs (105 atoms): 1,989 to 2,184 s each on 4 vCPUs (AMD EPYC).", "r²SCAN relaxation of the glass in the DFT code, 6 runs (105 atoms): 94 to 702 s each on 16 vCPUs (AMD EPYC, Intel Xeon).", "levels of the glass in the DFT code, once with HSE06 and twice with dielectric-dependent PBE0, 6 runs (105 atoms): 182 to 399 s each on 16 vCPUs (AMD EPYC, Intel Xeon).", "melt and quench of the insulator on the channel with PET-MAD, 10 runs (280 atoms): 709 to 1,714 s each on 16 vCPUs (AMD EPYC, Intel Xeon).", "r²SCAN relaxation of the stack in the DFT code, 10 runs (376 atoms): 167 to 367 s each on 16 vCPUs (AMD EPYC)."]}